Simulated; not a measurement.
{"formula": "AgAlSnSe4", "space_group": "Imma", "property": "spin–orbit splittings at the band edges", "method": {"name": "r²SCAN with spin–orbit coupling", "program": "dft", "known_error": "In our tests on 11 semiconductors with no atom heavier than tellurium, r²SCAN's split-off energies were typically 5% under the measured ones (in Carrier and Wei, arXiv:cond-mat/0403409), while its gaps are usually too narrow, and its spin splittings have had only one test against measurement (Sakano et al., arXiv:1205.3005)."}, "notes": ["The bands, and so the gap, were made self-consistent with spin–orbit coupling, with no atom moved.", "The crystal has an inversion, which with time reversal keeps every level twofold, so no band's spins are split.", "Coordinates of k are in the reciprocal axes of the conventional cell.", "The remaining notes are on the crystal's structure and ground state.", "r²SCAN puts Cu's and Ag's filled d levels too high, so such a compound's gap is typically 0.6 to 1.1 eV too narrow, and can close."], "structure": {"cell": {"a": 7.698, "b": 7.951, "c": 11.026}, "sites": [["Ag", "4e", 0, 0.25, 0.6412], ["Al", "4c", 0.25, 0.25, 0.25], ["Sn", "4a", 0, 0, 0], ["Se", "8h", 0, 0.032, 0.2444], ["Se", "8i", 0.2415, 0.25, 0.014]], "relaxed_in": "r²SCAN", "starting_structure": "a calculated one from the Alexandria database"}, "values": {"r²SCAN_gap_without_the_coupling_eV": 0.3, "r²SCAN_gap_with_the_coupling_eV": 0.29, "valence_top_at": "near k = (0.24, 0.19, 0.42)", "conduction_bottom_at": "Γ", "valence_spin_splitting_meV": 0, "valence_spin_splitting_coefficient_α_eV_Å": 0, "conduction_spin_splitting_meV": 0, "conduction_spin_splitting_coefficient_α_eV_Å": 0}, "measured": ["Measured on AgAlSnSe4 (tetragonal): band gap 1.85 eV."], "ground_state": {"method": "r²SCAN", "program": "dft", "energy_above_hull_meV_per_atom": 33, "magnetic_order": "none"}, "notes_on_the_results": {"notes": ["Without the coupling, neither edge is a threefold level that lies clear of the other bands, so no split-off energy is given.", "The remaining notes are on the crystal's structure and ground state.", "Another structure of this formula, one from the Materials Project in space group I-4, lies 29 meV per atom below the crystal."]}, "run_times": {"this_property": ["r²SCAN+SOC single point with band energies (14 atoms, 48 k-points, with a search for the band edges over many further k-points): 13 s on 16 vCPUs (AMD EPYC)."]}}